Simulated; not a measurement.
{"formula": "GdMnGe", "space_group": "Pnma", "property": "Bader charges", "method": {"name": "r²SCAN, with Bader's analysis of the density", "program": "our DFT code", "known_error": "In our tests on over 100 crystals, our DFT code's and VASP's mean charges of an element differed by 0.01 e in the median, and by about 0.3 e at most, in perchlorates, where our DFT code's match a calculation with all the electrons."}, "notes": ["A Bader charge is not an oxidation state: in a salt it's usually smaller, and in an alloy it also counts how the atoms share the space.", "Our own script averages the atoms' charges, and gives any maximum of the density on a bond between two like atoms of a non-metal or metalloid to those atoms.", "Electrons between the atoms, as in an electride, count as an atom's unless the density has a maximum there.", "The remaining notes are on the crystal's structure and ground state.", "A real form can lie above another if it is made at high pressure or temperature. DFT can also misrank two forms, as r²SCAN puts rutile above anatase, and hcp Co above bcc.", "A non-collinear magnetic order, of which none was calculated, may be lower.", "r²SCAN can give a metal moments that are too large, or that the real one lacks, and can choose the wrong order.", "r²SCAN's large moments on Mn made several metals' volumes over 5% too large in our tests."], "caution": "The crystal's structure or ground state is in some doubt; see the notes after the results.", "values": {"mean_charges_e": {"Gd": 1.36, "Mn": 0.27, "Ge": -1.63}, "mean_basin_volumes_Å3": {"Gd": 18.9, "Mn": 16.5, "Ge": 26.0}}, "structure": {"cell": {"a": 7.196, "b": 4.183, "c": 8.15}, "sites": [["Gd", "4c", 0.0194, 0.25, 0.1746], ["Mn", "4c", 0.1403, 0.25, 0.5586], ["Ge", "4c", 0.2794, 0.25, 0.8806]], "relaxed_in": "r²SCAN", "starting_structure": "a measured one from the Crystallography Open Database"}, "ground_state": {"method": "r²SCAN", "program": "our DFT code", "energy_above_hull_meV_per_atom": 10, "magnetic_order": "antiferromagnetic"}, "notes_on_the_results": {"notes": ["The remaining notes are on the crystal's structure and ground state.", "The crystal lies 10 meV per atom above another structure of this formula, one built by analogy with a form of GdMnSi, in space group P4/nmm.", "In its magnetic order, a distortion shifts atoms by up to 0.01 Å, which is averaged out in the structure that is given."]}, "run_times": {"this_property": ["Our DFT code, r²SCAN single point with Bader charges (24 atoms, 180 k-points, spin-polarised): 5.0 min on 16 vCPUs (AMD EPYC)."]}}